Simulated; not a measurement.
{"formula": "C7H11MnN5O7", "space_group": "P-1", "property": "magnetic ground state among collinear orders", "method": {"name": "r²SCAN+rVV10", "program": "dft", "known_error": "On insulators without a U in our tests, it told rightly whether a magnet has a net moment or is an antiferromagnet in 124 of 135, missed measured ordered moments by 0.4 μB on average, and gave an order to 9 of 22 that really have none. Its competing phases and elements may have used one too. Put on one zero, their energies agreed within 0.13 meV per atom in nine of ten, but about one magnetic run in fifty ended in another state."}, "notes": ["The moments are spins alone, and a site's is that within a sphere whose radius is about 0.4 of its atom's shortest bond.", "Without a U, the gap in r²SCAN+rVV10 of a compound with moments on an open d shell can be several times too narrow."], "caution": "Some of these results are doubtful; see the notes after them.", "structure": {"cell": {"a": 7.703, "b": 9.453, "c": 8.448, "alpha": 82.18, "beta": 86.58, "gamma": 72.57}, "sites": [["Mn", "2i", 0.2002, 0.1947, 0.0675], ["C", "2i", 0.0064, 0.4927, 0.9093], ["C", "2i", 0.0813, 0.9567, 0.9505], ["C", "2i", 0.1001, 0.7737, 0.465], ["C", "2i", 0.2543, 0.5411, 0.4493], ["C", "2i", 0.3071, 0.6355, 0.327], ["C", "2i", 0.3383, 0.3862, 0.4595], ["C", "2i", 0.5084, 0.4383, 0.2344], ["O", "2i", 0.0764, 0.3939, 0.1825], ["O", "2i", 0.0711, 0.8444, 0.8954], ["O", "2i", 0.0987, 0.3701, 0.8669], ["O", "2i", 0.2156, 0.0098, 0.9331], ["O", "2i", 0.2808, 0.0512, 0.2804], ["O", "2i", 0.3816, 0.9624, 0.642], ["O", "2i", 0.4604, 0.2037, -0.0166], ["N", "2i", 0.1207, 0.633, 0.5353], ["N", "2i", 0.2093, 0.7812, 0.3387], ["N", "2i", 0.2977, 0.2859, 0.5705], ["N", "2i", 0.4363, 0.5858, 0.2159], ["N", "2i", 0.4678, 0.3393, 0.3475], ["H", "2i", 0.0008, 0.8677, 0.51], ["H", "2i", 0.0469, 0.6072, 0.6349], ["H", "2i", 0.2136, 0.3187, 0.6644], ["H", "2i", 0.2596, 0.9516, 0.2941], ["H", "2i", 0.316, 0.9775, 0.7438], ["H", "2i", 0.3531, 0.1747, 0.5653], ["H", "2i", 0.4053, 0.0362, 0.3176], ["H", "2i", 0.4212, 0.8518, 0.642], ["H", "2i", 0.3862, 0.6087, 0.8512], ["H", "2i", 0.4258, 0.8707, 0.9829], ["H", "2i", 0.5065, 0.7147, 0.0894]], "relaxed_in": "r²SCAN+rVV10", "starting_structure": "a measured one from the Crystallography Open Database"}, "values": {"magnetic_order": "antiferromagnetic", "kind_of_order_is_decided_in_this_method": true, "net_moment_μB_per_formula_unit": 0.0, "site_moments_μB": {"Mn": [4.18, -4.18]}, "list_of_orders": [{"order": "spins opposed in none of the Mn–Mn pairs at 5.15 Å, all at 5.66 Å, all at 5.72 Å and all at 8.45 Å", "energy_meV_per_magnetic_atom": -6.6}, {"order": "spins opposed in none of the Mn–Mn pairs at 5.15 Å, all at 5.66 Å, all at 5.72 Å and none at 8.45 Å", "energy_meV_per_magnetic_atom": -6.6}, {"order": "spins opposed in all of the Mn–Mn pairs at 5.15 Å, all at 5.66 Å, all at 5.72 Å and all at 8.45 Å", "energy_meV_per_magnetic_atom": -6.6}, {"order": "the ground state's order (spins opposed in all of the Mn–Mn pairs at 5.15 Å, all at 5.66 Å, all at 5.72 Å and none at 8.45 Å)", "energy_meV_per_magnetic_atom": -6.6}, {"order": "parallel spins", "energy_meV_per_magnetic_atom": 0}]}, "ground_state": {"method": "r²SCAN+rVV10", "program": "dft", "energy_above_hull_meV_per_atom": 108}, "notes_on_the_results": {"notes": ["By their coarse meshes of k-points, the list's energies can be several meV off.", "The crystal's relaxation moved far from the starting structure.", "Its volume ends 8% smaller and its cell's c ends 13% shorter than in the measured structure from which it began. The calculation leaves out thermal and zero-point expansion.", "Spins are opposed in all of the Mn–Mn pairs at 5.15 Å and in all at 5.66 Å. The spins form alternating (010) layers, 3.5 to 5.5 Å apart.", "This is the lowest state found from 21 collinear starts. The list's distances and energies, per Mn, are from rougher runs with fewer k-points, on the structure relaxed from parallel spins. With the full k-points, and relaxed only where that promised a gain, this state lies 6.6 meV per Mn below parallel spins. Relaxing this order promised next to no gain, so its structure is the one to which the parallel start relaxed. The list leaves out further states, from −3.4 up."]}}